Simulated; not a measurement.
{"formula": "Sc5Si3", "space_group": "P6_3/mcm", "property": "relaxed structure and ground state", "method": {"name": "r²SCAN+D3", "program": "dft", "in_general": "The crystal is relaxed with density functional theory in a plane-wave PAW code, using r²SCAN+D3, with spin. That is r²SCAN, a meta-GGA functional, with the D3(BJ) correction for dispersion forces. DFT starts from a learned potential's guess (PET-MAD or PET-OMat) where that lies near the starting structure, and from the starting structure too where the guess goes far. A few collinear magnetic orders are tried wherever a moment survives, and the relaxation keeps the starting symmetry unless such an order lowers it. All this is at 0 K, for perfectly ordered crystals, without zero-point energy, spin–orbit coupling or a Hubbard U. D3 adds an attraction between pairs of atoms, whose strength goes by their elements and their numbers of neighbours. It is used with Becke–Johnson damping and without its three-body term. D4 has one, but its pair terms differ too, since they depend on charges and have other fitted numbers. In the binding between layers, chains or molecules, that difference outweighed the triples in about half of 38 crystals that we compared. For some elements the pairs' strength can change abruptly with the number of neighbours, which put steps of up to 75 meV per atom in the energies of their measured crystals as we scaled the cells. Such steps turned up with Cr, Mn, Fe, Co, Ni, Ge, Mo, Tc, Ru, Pd, In, Sn, W, Re, Tl and Pb, though seldom with some of them."}, "values": {"volume_Å3_per_atom": 19.29, "density_g_per_cm3": 3.33, "formation_energy_eV_per_atom": -0.84, "band_gap_eV": 0.0, "magnetic_order": "none"}, "structure": {"cell": {"a": 7.848, "c": 5.786}, "sites": [["Sc", "4d", "1/3", "2/3", 0], ["Sc", "6g", 0.2415, 0, 0.25], ["Si", "6g", 0.6053, 0, 0.25]], "relaxed_in": "r²SCAN+D3", "starting_structure": "a calculated one from the Materials Project", "before_relaxation": {"space_group": "P6_3/mcm", "cell": {"a": 7.895, "c": 5.845}, "sites": [["Sc", "4d", "1/3", "2/3", 0], ["Sc", "6g", 0.2415, 0, 0.25], ["Si", "6g", 0.6053, 0, 0.25]]}}, "notes_on_the_results": {"notes": ["Relaxed Sc₅Si₃: space group P6_3/mcm, 16 atoms in the primitive cell, 19.29 Å³ per atom, 3.33 g/cm³", "Neighbours: Sc1 has 6 Si at 2.81 Å and 8 Sc (2 at 2.89 and 6 at 3.37 Å). Sc2 has 5 Si (2 at 2.70, 1 at 2.86 and 2 at 3.13 Å) and 10 Sc (2 at 3.28, 4 at 3.37 and 4 at 3.46 Å). Si has 9 Sc at 2.70 to 3.13 Å. The shortest Si–Si distance is 3.33 Å.", "Formation energy: −0.840 eV per atom, from hcp Sc (space group P6_3/mmc, ferromagnetic in r²SCAN+D3, unlike the real metal; the moments lower it by about 40 meV per atom) and Si (space group Fd-3m).", "Magnetism: no moments. No lower state came from starting with parallel or opposed spins.", "Band gap (r²SCAN+D3): none, so it is a metal. The density of states at the Fermi level, averaged over about 0.1 eV, is 0.59 per eV per atom."]}, "run_times": {"this_calculation": ["r²SCAN+D3 single point, 7 runs (16 atoms): from 8 s (150 k-points, light settings) to 23 s (150 k-points, spin-polarised, light settings) on 4 vCPUs, summing to 1.7 min.", "r²SCAN+D3 single point, 6 runs: from 6 s (16 atoms, 441 k-points) to 64 s (32 atoms, 108 k-points, spin-polarised, light settings) on 16 vCPUs, summing to 3.6 min.", "r²SCAN+D3 relaxation (16 atoms, 175 k-points, 5 steps): 11 s on 16 vCPUs (Intel Xeon).", "r²SCAN+D3 single point with band energies (16 atoms, 175 k-points, bands at 96 k-points): 19 s on 16 vCPUs (Intel Xeon).", "s-dftd3, D3 dispersion energies at several volumes (16 atoms): 1 s on 4 vCPUs (AMD EPYC).", "Together these used 73 vCPU-minutes."]}}